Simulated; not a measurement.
{"material": "LuGa3", "structure_type": "space group Pm-3m", "space_group": "Pm-3m (221)", "method": "Plane-wave PAW DFT, on a perfect, fully ordered crystal. r²SCAN, PBEsol and RPBE each relaxed it at 0 K within its space group, and searched its primitive cell for a lower electronic or magnetic state. Each keeps its own lattice. The main method is r²SCAN, whose lattice and moments any further method takes, with no such search. Spin–orbit coupling is left out unless it's named. The linearised Boltzmann equation was solved with harmonic phonons and their couplings from density-functional perturbation theory. It leaves out thermal expansion, anharmonicity, defects, and scattering by other electrons or by spins. A mean resistivity is that of the mean conductivity. A mean free path is the Fermi surface's ρλ over the resistivity, unless it's weighted by the current.", "lab_check": "This method missed its lab check. At room temperature the main method differed from the measured phonon-limited resistivities of 10 compounds by a factor of 1.6 on average (7 too low). Studies of one compound can differ by 70%. It differed from 16 less certain values, most of which include defects' resistance, by a factor of 1.9 on average (15 too low).", "conventional_cell_by_method": {"r²SCAN": {"a_A": 4.1624}, "PBEsol": {"a_A": 4.135}, "RPBE": {"a_A": 4.2672}}, "primitive_cell_in_r²SCAN": {"vectors_A": [[4.1624, 0.0, 0.0], [0.0, 4.1624, 0.0], [0.0, 0.0, 4.1624]], "fractional_sites": [["Lu", 0.0, 0.0, 0.0], ["Ga", 0.0, 0.5, 0.5], ["Ga", 0.5, 0.0, 0.5], ["Ga", 0.5, 0.5, 0.0]]}, "by_method": {"r²SCAN": {"resistivity_uohm_cm": {"295 K": 12.6, "373 K": 15.8, "673 K": 27.9}, "at_295_K": {"mean_free_path_nm": 7.25, "current_weighted_mean_free_path_nm": 8.01}, "on_the_0_K_Fermi_surface": {"electron_phonon_coupling": 0.633, "transport_coupling": 0.64, "log_mean_phonon_meV": 12.7, "squared_plasma_energy_eV2": 56.6}}, "PBEsol": {"resistivity_uohm_cm": {"295 K": 11.6, "373 K": 14.7, "673 K": 26.1}, "at_295_K": {"mean_free_path_nm": 7.78, "current_weighted_mean_free_path_nm": 8.59}, "on_the_0_K_Fermi_surface": {"electron_phonon_coupling": 0.561, "transport_coupling": 0.563, "log_mean_phonon_meV": 13.0, "squared_plasma_energy_eV2": 54.1}}, "RPBE": {"resistivity_uohm_cm": {"295 K": 14.2, "373 K": 17.9, "673 K": 31.6}, "at_295_K": {"mean_free_path_nm": 6.67, "current_weighted_mean_free_path_nm": 7.38}, "on_the_0_K_Fermi_surface": {"electron_phonon_coupling": 0.64, "transport_coupling": 0.637, "log_mean_phonon_meV": 11.5, "squared_plasma_energy_eV2": 51.2}}, "r²SCAN with spin–orbit coupling": {"resistivity_uohm_cm": {"295 K": 12.9, "373 K": 16.3, "673 K": 28.6}, "at_295_K": {"mean_free_path_nm": 7.08, "current_weighted_mean_free_path_nm": 7.86}, "on_the_0_K_Fermi_surface": {"electron_phonon_coupling": 0.642, "transport_coupling": 0.651, "log_mean_phonon_meV": 12.7, "squared_plasma_energy_eV2": 55.9}}}, "mean_resistivity_at_295_K": {"range_across_methods_as_percent_of_their_mean": 20.0, "over_copper's_in_the_same_functional": {"r²SCAN": 7.57, "PBEsol": 7.18, "RPBE": 7.59, "r²SCAN with spin–orbit coupling": 7.79}}, "convergence_in_r²SCAN_at_295_K": {"meshes": {"electrons": [16, 16, 16], "phonons": [4, 4, 4], "scattering": [16, 16, 16]}, "compared_with": "only a scattering mesh of half the divisions", "largest_change_of_the_resistivity_along_an_axis_percent": 0.8}, "run_times": ["r²SCAN relaxation of the crystal, with a search for lower electronic states, in the DFT code (4 atoms): 28 s on 32 vCPUs (AMD EPYC 9755).", "PBEsol relaxation of the crystal, with a search for lower electronic states, in the DFT code (4 atoms): 18 s on 32 vCPUs (AMD EPYC 9755).", "RPBE relaxation of the crystal, with a search for lower electronic states, in the DFT code (4 atoms): 20 s on 32 vCPUs (AMD EPYC).", "r²SCAN phonons and phonon-limited resistivity, in the DFT code, 2 runs (4 atoms): 451 to 819 s each on 32 vCPUs (AMD EPYC, AMD EPYC 9755).", "PBEsol phonons and phonon-limited resistivity, in the DFT code, 2 runs (4 atoms): 198 to 257 s each on 32 vCPUs (AMD EPYC).", "RPBE phonons and phonon-limited resistivity, in the DFT code, 2 runs (4 atoms): 139 to 916 s each on 32 vCPUs (AMD EPYC, Intel Xeon).", "r²SCAN with spin–orbit coupling phonons and phonon-limited resistivity, in the DFT code, 2 runs (4 atoms): 2,117 to 3,364 s each on 32 vCPUs (AMD EPYC, AMD EPYC 9755)."]}